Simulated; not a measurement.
{"formula": "LiNiPt2", "space_group": "Cmmm", "property": "magnetic ordering temperature, exchange couplings and magnons", "method": {"name": "r²SCAN linear response, with a classical Monte Carlo", "program": "The DFT code and UppASD 6.0.2"}, "notes": ["The spins are turned slightly, with all the electrons free to relax, and the energy is mapped on E = −Σ J e·e over pairs of unit vectors, so a positive J favours parallel spins.", "The Curie–Weiss temperature is much rougher than an ordering temperature, and can have the wrong sign where couplings compete.", "A coupling's neighbours are the number of such pairs that an atom of its first site has, on average.", "The values leave out spin–orbit coupling.", "The remaining notes are on the crystal's structure and ground state.", "r²SCAN can give a metal moments that are too large, or that the real one lacks, and can choose the wrong order."], "caution": "Some of these results are doubtful; see the notes after them.", "structure": {"cell": {"a": 5.46, "b": 7.023, "c": 2.706}, "sites": [["Li", "2a", 0, 0, 0], ["Ni", "2b", 0.5, 0, 0], ["Pt", "4f", 0.25, 0.25, 0.5]], "relaxed_in": "r²SCAN", "starting_structure": "a calculated one from the Alexandria database"}, "values": {"neel_temperature_K": 278, "mean_field_temperature_K": 323, "curie_weiss_temperature_K": 131, "model_keeps_the_order": true, "magnon_bandwidth_meV": 217, "mean_spins_with_what_they_induce_μB": {"Ni": 1.08}, "chief_couplings": [{"pair": "Ni–Ni", "distance_Å": 2.71, "neighbours": 2, "spins": "opposed", "J_meV": 10.6}, {"pair": "Ni–Ni", "distance_Å": 4.45, "neighbours": 4, "spins": "parallel", "J_meV": 4.6}, {"pair": "Ni–Ni", "distance_Å": 5.21, "neighbours": 8, "spins": "opposed", "J_meV": -3.4}, {"pair": "Ni–Ni", "distance_Å": 5.41, "neighbours": 2, "spins": "parallel", "J_meV": 9.3}, {"pair": "Ni–Ni", "distance_Å": 5.46, "neighbours": 2, "spins": "parallel", "J_meV": 4.6}, {"pair": "Ni–Ni", "distance_Å": 7.0, "neighbours": 8, "spins": "parallel", "J_meV": 1.9}]}, "ground_state": {"method": "r²SCAN", "program": "dft", "energy_above_hull_meV_per_atom": 22, "magnetic_order": "antiferromagnetic"}, "notes_on_the_results": {"notes": ["In this calculation it is a metal.", "All of one atom's couplings add up to: Ni +83.5 meV. In such a sum each counts as positive where it favours this order. The model fades them out between 12 and 24 Å, and each sum is of the faded ones, though the chief couplings are given whole. In the model, parallel spins lie 25 meV per spin above this order, with the structure held.", "In the model this order is stable against every small turn, so no spiral, canting or other order lies lower.", "Moments this small change their size as they turn, which the model leaves out, so the temperatures may be wrong by a factor of two or more. Couplings that oppose this order cancel 36% of those that favour it. The Monte Carlo's figure is sensitive to errors in that share.", "The magnons are from linear spin-wave theory without anisotropy, and long waves travel at 62 km/s in the fastest direction. The long waves' speed in the slowest direction couldn't be settled. But the long waves depend too much on distant couplings for that to be given as a value. The higher magnons would be broadened by the electrons' spin flips. The model holds these small moments at a fixed size, so its magnons may be far off.", "The response is on a k-mesh of 1,089 points, with a smearing of 0.1 eV.", "A metal's distant couplings converge slowly. In our test on 142 metals of up to 16 atoms, by the force theorem, a k-mesh 1.5 times as fine, with the couplings faded out by 36 Å, changed the mean-field temperature by a median 1%. It changed those stiffnesses and magnon speeds that we would give as values by a median 3%, and one in ten by over 14%, and it reversed the order's stability against small turns in 9 of the metals."]}, "run_times": {"this_property": ["r²SCAN single point (8 atoms, 144 k-points, spin-polarised, light settings): 4 s on 4 vCPUs (AMD EPYC).", "r²SCAN single point with exchange couplings (8 atoms, 1,089 k-points, spin-polarised): 5.1 min on 8 vCPUs (Intel Xeon).", "UppASD, classical Heisenberg Monte Carlo temperature scan with the model's ground state and spin waves (2 spins and 1,114 couplings per cell, supercells of some thousands of spins): 5.3 min on 4 vCPUs (Intel Xeon).", "Together these used 62 vCPU-minutes."]}}